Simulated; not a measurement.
{"series": "Capture at the levels of Mg_Si–H_i in 4H-SiC", "what_changes": "the charge", "about": "These values are gathered from the members' own records, and the series may have further members that aren't given here. A pair of members is compared in the methods that have both. The methods disagree on it if two put it in opposite orders, each by more than any stated margin, and it's otherwise too close to tell if one is within that margin. Signs are counted likewise. A percentage is null where the mean size is within the margin. Agreement between methods doesn't show that they're right.", "quantities": [{"quantity": "the level above the valence band, in eV", "methods_and_checks": ["DFT, in supercells of 120 to 224 sites, with the screened hybrid HSE06, r²SCAN with 1/ε∞ of exact exchange (DD-r²SCAN), the middle-range hybrid HISS and plain r²SCAN. Each has its own band edges and its own curves, along the line between the two charges' minima. A small v is a vacancy. HSE06's levels passed their lab check, missing 55 measured ones, mostly in Si, Ge and GaN, by 0.13 eV on average (10% of the gap), while HISS's and r²SCAN's failed it. HSE06's differences within a host missed by 0.14 eV, nearly their own mean size, its only three in oxides were about 0.4 eV too shallow, and no gate oxide or silicon nitride was checked."], "members": [{"member": "(+1/0)", "note": "It lies on the quasi-cubic site of Si. Its own record has further notes. It's outside the gap in r²SCAN.", "HSE06": 0.22, "DD-r²SCAN": 0.36, "HISS": 0.4, "r²SCAN": 0.0}, {"member": "(0/-1)", "note": "It lies on the quasi-cubic site of Si.", "HSE06": 0.65, "DD-r²SCAN": 0.81, "HISS": 0.88, "r²SCAN": 0.42}], "agreement": {"margin": 0.03, "all methods": {"on_each_member's_sign": {"disagree": 0}, "on_each_pair's_order": {"disagree": 0}}, "DD-r²SCAN against HSE06": {"on_each_member's_sign": {"agree": 2, "disagree": 0}, "on_each_pair's_order": {"disagree": 0}, "mean_difference": 0.15, "mean_absolute_difference_as_percent_of_the_mean_size": 34.5, "mean_absolute_difference_in_changes_between_members_as_percent_of_their_mean_size": 4.7}, "HISS against HSE06": {"on_each_member's_sign": {"agree": 2, "disagree": 0}, "on_each_pair's_order": {"disagree": 0}, "mean_difference": 0.205, "mean_absolute_difference_as_percent_of_the_mean_size": 47.1, "mean_absolute_difference_in_changes_between_members_as_percent_of_their_mean_size": 11.6}, "r²SCAN against HSE06": {"on_each_member's_sign": {"disagree": 0}, "on_each_pair's_order": {"disagree": 0}, "mean_difference": -0.225, "mean_absolute_difference_as_percent_of_the_mean_size": 51.7, "mean_absolute_difference_in_changes_between_members_as_percent_of_their_mean_size": 2.3}}}, {"quantity": "the mean of the two charges' relaxation energies, in eV", "methods_and_checks": ["DFT, in supercells of 120 to 224 sites, with the screened hybrid HSE06, r²SCAN with 1/ε∞ of exact exchange (DD-r²SCAN), the middle-range hybrid HISS and plain r²SCAN. Each has its own band edges and its own curves, along the line between the two charges' minima. A small v is a vacancy. These missed their lab check: 20 in HSE06, mostly in GaN, were too large by 0.17 eV on average (53% of their mean), as an offset and not a factor, though changes within a host were good to 28%."], "members": [{"member": "(+1/0)", "note": "It lies on the quasi-cubic site of Si. Its own record has further notes.", "DD-r²SCAN": 0.3, "HISS": 0.4, "r²SCAN": 0.18}, {"member": "(0/-1)", "note": "It lies on the quasi-cubic site of Si.", "HSE06": 0.33, "DD-r²SCAN": 0.35, "HISS": 0.45, "r²SCAN": 0.2}]}, {"quantity": "the classical barrier to capturing a hole, in eV, where the level is in the gap and the curves give one under 2.5", "methods_and_checks": ["DFT, in supercells of 120 to 224 sites, with the screened hybrid HSE06, r²SCAN with 1/ε∞ of exact exchange (DD-r²SCAN), the middle-range hybrid HISS and plain r²SCAN. Each has its own band edges and its own curves, along the line between the two charges' minima. A small v is a vacancy. These missed their lab check: half of 16 in HSE06 were 0.12 to 2.3 eV where the measured activation energy is under 0.09, so a high one doesn't show that the real capture is slow."], "members": [{"member": "(+1/0)", "note": "It lies on the quasi-cubic site of Si. Its own record has further notes. DD-r²SCAN's rests on an extended curve. In HISS the carrier moves to other atoms on the way to the valence band, and the curves follow it.", "HSE06": 0.0, "DD-r²SCAN": 0.01, "HISS": 0.0}, {"member": "(0/-1)", "note": "It lies on the quasi-cubic site of Si. HSE06's, DD-r²SCAN's and HISS's rest on an extended curve."}]}]}